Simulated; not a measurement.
{"defect": "a vacancy of As", "passivant": "F", "place": "2.0 Å into the In₀.₅Ga₀.₅As from interface 1, the upper cation-terminated (001) face of In₀.₅Ga₀.₅As under Al₂O₃", "stack": "Al₂O₃ on cation-terminated In₀.₅Ga₀.₅As(001)", "series": ["the passivants of one As vacancy (at As89, a vacancy of As) in a stack of Al₂O₃ on cation-terminated In₀.₅Ga₀.₅As(001), by the passivant", "F at the As vacancy of In₀.₅Ga₀.₅As in a stack of Al₂O₃ on cation-terminated In₀.₅Ga₀.₅As(001), by its depth at interface 1, the upper cation-terminated (001) face of In₀.₅Ga₀.₅As under Al₂O₃"], "model": "The clean cell has 262 atoms and is 11.8 × 11.7 Å in the plane. It repeats 19 Å of In₀.₅Ga₀.₅As and 13 Å of amorphous Al₂O₃, with no vacuum. The cell is a periodic stack of 19 Å of In₀.₅Ga₀.₅As(001), at its own r²SCAN lattice in the plane, and 13 Å of amorphous Al₂O₃, of about 3.2 g/cm³. The alloy is ordered, with In and Ga in alternate planes that are normal to the interface. The channel's two faces have 19 In–O, 14 Ga–O and 2 Ga–H bonds. The film has just enough oxygen to close every shell. The learned potentials NEP89 and PET-MAD melted the film and cooled it over about 140 ps, with restraints that kept the faces' chosen bonds, the layers and a small dipole, and kept it from crystallising. It was chosen from several such quenches for a clean gap and a weak field in the channel, in r²SCAN. r²SCAN made and undid 12 defects in it, to let it settle, and relaxed its atoms and its period. A real interface has many local structures, and this is only one model. The disorder of so small a cell leaves a built-in field of about 0.5 V/nm in the film, in HSE06, which shifts its levels with depth.", "method": "Plane-wave PAW DFT in our DFT code, with waves that fade out about a cutoff of 510 eV and end at 561, the one k-point (¼, ¼, ¼) and 0.01 eV of Gaussian smearing. The meta-GGA r²SCAN and the screened hybrid HSE06 each relaxed all the atoms, at a fixed lattice. The learned potential PET-MAD, which knows no charge, relaxed 76 starts of the bare defect and 106 with the passivant, and proposed their forms. Rough neutral single points, and then the relaxed states' orbitals, suggested which charges could be stable with the Fermi level between about -1.6 and 2.5 eV on HSE06's scale below. No charge past ±4 was tried, nor past ±2 in a cell that differs from the clean one only by an O atom or an added H. r²SCAN relaxed the likeliest forms, and any that were built by rule, with the charge +3, +2, +1, 0, −1, −2, −3 or −4 when bare and +2, +1, 0, −1 or −2 with the passivant. In each charge that the bare defect or the passivated one held, it also relaxed any new form among the lowest two that another learned potential found from those forms and 32 or more distortions. For the bare and the passivated defect that search had two rounds, whose starts and forms are counted together, repeats included. The second had more and other distortions, and handed up to twice as many forms to r²SCAN. Forms in which two of the alloy's own unlike atoms had changed places were dropped, and the lowest were relaxed again with those changed back. HSE06 relaxed the lowest of them, and further starts. Each charge's lowest state was then solved again with a free spin and a search for lower electronic states. A charge counts only if it stays at the defect, and its periodic images are removed by this study's own solution of Komsa and Pasquarello's model for layered dielectrics. The single points are only of the charges that HSE06 holds. So small a cell can't show a shallow level. A layer's band edges are calculated apart, in the same functional on a k-mesh, and lined up by the potential at its inner atoms. They are the bulk material's, and lack a thin layer's confinement, though a monolayer's are those of the lone sheet. A crystal's have r²SCAN's shift from spin–orbit coupling, which nothing else has, and a glass's lie in the tails of its bands. No energy has vibrations or temperature.", "known_errors": "Against 10 measured activation energies of H₂'s reaction with dangling bonds and of the H's loss, with zero-point terms, HSE06 was 0.35 eV off on average (16% of their size). That missed our marks, but beat predicting no change between like cases. The others' mean misses were: HISS 0.36 eV (17%), r²SCAN 0.39 eV (18%). At the Si and Ge of a channel, its barriers counted from H₂ in the gas were on average 0.33 eV too low (21%), and its energies to free an H atom 0.48 eV too high (18%). Some of the measured barriers count from H₂ dissolved in the oxide, which could move that first error by 0.1 eV (6%) either way. Those are all in Si, SiGe, SiC or SiO₂, and no other material's, passivant's or step's energy was checked. r²SCAN's anharmonic X–H stretches were on average 2.6% from 12 measured ones, some of them on free surfaces. That failed our check, as it did no better between like cases than predicting no change. Against 10 measured levels of dangling bonds at Si and SiC under SiO₂, HSE06 was 0.58 eV off on average (28% of the gap). That failed our check, as it did no better between like cases than predicting no change. On Si its +1/0 levels were on average 0.31 eV too low (28%), and its 0/−1 levels 0.13 eV too high (12%). On SiC those of a C adatom over a second-layer C, which may not be the measured centre, were 2.01 eV too high (62%). Against 46 measured levels of main-group defects in bulk crystals, placed in the middle of such stacks' channels, HSE06 gave a value for 43, and was 0.13 eV off on average (7% of the gap). That missed our marks, but beat predicting no change between like cases. Against 24 measured levels of transition metals placed likewise, HSE06 was 0.18 eV off on average (13% of the gap). That passed our check. Against 9 measured levels in insulators, which are less surely assigned, HSE06 gave a value for 7, and was 0.54 eV off on average (8% of the insulator's calculated gap), mostly too low. That missed our marks, but beat predicting no change between like cases. Against 36 measured valence offsets at insulators, HSE06 was 0.73 eV off on average (36% of their size), mostly too low. That missed our marks, but beat predicting no change between like cases. HSE06's isotropic hyperfine couplings were a median of 22% from 9 measured ones. That missed our marks, but beat predicting no change between like cases. This stack's HSE06 barrier for holes from In₀.₅Ga₀.₅As into amorphous Al₂O₃, as a mean over its interfaces, is 0.50 eV (19%) under one laboratory's measurement. This stack's HSE06 barrier for electrons from the valence edge of In₀.₅Ga₀.₅As into amorphous Al₂O₃, as a mean over its interfaces, is 0.08 eV (2%) under the median of 2 laboratories' measurements. A 4×4 k-mesh moved r²SCAN's formation energies of seven defects by up to 0.03 eV (about 1%) in a stack on Si that is 12 Å wide, and a Si vacancy's by 0.18 eV (about 5%) in one of 11 Å. The search for forms had one round unless the method says two, and it can miss a lower one, above all in a glass. After one round, a harder search put some charge over 0.1 eV lower in r²SCAN in 18 of 70 random defects, by 0.55 eV on average (19% of those formation energies) and up to 1.3. After two, a third round did so in 8 of 50 others, by 0.47 eV on average (23% of those formation energies) and up to 1.0. A state with fewer than two unpaired electrons had our DFT code's light search for lower electronic states, and its standard one lowered none of 180 such states. In 139 defects, VASP's r²SCAN levels on the same structures differed by 0.02 eV on average (0.8% of the first layer's HSE06 gap). In 73 cases drawn at random, a wider search from another seed found a passivated form over 0.1 eV lower in r²SCAN for 21, by up to 3.44 eV (74% of its binding energy). In 69 cases, VASP's r²SCAN binding energy on the same structures differed by 0.03 eV on average (0.5%).", "notes": ["The lone interstitial: In HSE06's charge +1 it brings the new bonds As57–F263 and Ga66–F263. In HSE06's charge −1 it brings the new bond Ga66–F263.", "At a level outside the gap of In₀.₅Ga₀.₅As, one of the two charges would in time give its carrier to those bands. It stays at the defect here, since this thin cell's gap is wider or its own atoms hold it.", "Bare: In HSE06 these atoms have left their sites in the clean stack, by up to 1.9 Å: in charge +1, 0, −1, −2 and −3, In99. The energies and levels of such a charge include that rearrangement.", "With the passivant: In charge +1 it lies 3.0 Å into the In₀.₅Ga₀.₅As from interface 1, the upper cation-terminated (001) face of In₀.₅Ga₀.₅As under Al₂O₃.", "Bare: In a separate study of the same states, a cell of twice the area moved HSE06's level +2/+1 by +0.11 eV (21% of the gap), 0/−1 by +0.12 eV (24% of the gap), −1/−2 by -0.28 eV (53% of the gap) and −2/−3 by +0.15 eV (29% of the gap). So the levels aren't converged to better than that."], "conventions": "Edges, levels and orbitals count from each functional's own valence edge of In₀.₅Ga₀.₅As, where that layer comes nearest to the bare defect, though a lone interstitial inside that layer counts from the edge at its own place. A built-in field makes that edge vary with depth, which moves any energy that changes the charge. A binding energy is what it takes to remove the passivant, and a reaction energy is negative where passivation gives energy off. An energy at an edge or at mid-gap has the Fermi level there in In₀.₅Ga₀.₅As, and each defect in its lowest held charge. Atoms keep their numbers in the clean stack, added ones follow those, and z runs across the layers. Each near atom is at its periodic image nearest the defect, so a bond may cross the cell's edge. An IAO charge is an atom's charge in our DFT code's intrinsic atomic orbitals.", "band_edges_eV": {"HSE06": {"In₀.₅Ga₀.₅As": {"valence": 0.0, "conduction": 0.52}, "amorphous Al₂O₃": {"valence": -2.37, "conduction": 3.06}}, "HISS": {"In₀.₅Ga₀.₅As": {"valence": 0.0, "conduction": 0.84}, "amorphous Al₂O₃": {"valence": -2.88, "conduction": 3.63}}, "TASK": {"In₀.₅Ga₀.₅As": {"valence": 0.0, "conduction": 0.83}, "amorphous Al₂O₃": {"valence": -1.91, "conduction": 4.21}}, "r²SCAN": {"In₀.₅Ga₀.₅As": {"valence": 0.0, "conduction": 0.19}, "amorphous Al₂O₃": {"valence": -1.75, "conduction": 2.62}}, "G₀W₀ from HSE06, in the bulk crystal, on HSE06's scale, with no like correction to the defect's levels": {"known_error": "G₀W₀'s edges aren't shown to be better than the hybrids'. It has no vertex terms or vibrations, its gap of Si is 1.41 eV, or 26% over the 1.12 measured at room temperature, and a start from r²SCAN made seven crystals' gaps 6 to 15% narrower.", "In₀.₅Ga₀.₅As": {"valence": -0.53, "conduction": 0.14}}}, "binding_energy_eV": {"against a free F atom": {"with both in charge +2": {"HSE06": 5.47, "HISS": 5.58, "r²SCAN": 5.65}, "with both in charge +1": {"HSE06": 4.06, "HISS": 4.21, "r²SCAN": 4.34}, "with both in charge 0": {"HSE06": 4.81, "HISS": 4.91, "r²SCAN": 4.99}, "with both in charge −1": {"HSE06": 4.11, "HISS": 4.22, "r²SCAN": 4.43}, "with both in charge −2": {"HSE06": 4.84, "HISS": 5.02, "r²SCAN": 5.13}, "at the valence edge": {"HSE06": 4.46, "HISS": 4.69, "r²SCAN": 4.55}, "at mid-gap": {"HSE06": 4.34, "HISS": 4.4, "r²SCAN": 4.65}, "at the conduction edge": {"HSE06": 4.6, "HISS": 4.81, "r²SCAN": 4.74}}, "against interstitial F, as found at one place 6.6 Å into the In₀.₅Ga₀.₅As": {"at the valence edge, where HSE06 gives that the charge +1": {"HSE06": 1.84, "r²SCAN": 1.51}, "at mid-gap, where HSE06 gives that the charge −1": {"HSE06": 1.62, "r²SCAN": 1.51}, "at the conduction edge, where HSE06 gives that the charge −1": {"HSE06": 1.62, "r²SCAN": 1.51}}}, "reaction_energy_at_mid-gap_eV": {"exchanging atoms with F₂ molecules": {"HSE06": -3.56, "HISS": -3.75, "r²SCAN": -3.79}}, "effect on the gap of In₀.₅Ga₀.₅As": {"bare, it has the charge +1 across the gap, as a fixed charge or an ionised donor; with the passivant, it has a deep level in the gap": ["HSE06", "HISS"], "bare, it has a deep level in the gap; with the passivant, it has a deep level in the gap": ["TASK"], "bare, it has the charge +1 across the gap, as a fixed charge or an ionised donor; with the passivant, it is neutral across the gap": ["r²SCAN"]}, "lowest_held_charges_as_the_Fermi_level_rises_through_that_gap": {"bare": {"HSE06": ["+1"], "HISS": ["+1"], "TASK": ["+1", "0", "−1"], "r²SCAN": ["+1"]}, "passivated": {"HSE06": ["+2", "0"], "HISS": ["+2", "0"], "TASK": ["+2", "0"], "r²SCAN": ["0"]}}, "charge_transition_levels_eV": {"bare": {"+3/+2, which are never the lowest together in HSE06": {"HSE06": 0.21, "HISS": 0.36, "TASK": -0.17, "r²SCAN": -0.05}, "+3/+1": {"HSE06": -0.4, "HISS": -0.27, "TASK": -0.74, "r²SCAN": -0.62}, "+1/0": {"HISS": 0.94, "TASK": 0.5, "r²SCAN": 0.44}, "−1/−3": {"HSE06": 1.46, "HISS": 1.72, "TASK": 1.57, "r²SCAN": 1.17}}, "passivated": {"+2/+1, which are never the lowest together in HSE06": {"TASK": 0.3}, "+2/0": {"HSE06": 0.19, "HISS": 0.35, "TASK": 0.01, "r²SCAN": -0.05}, "+1/0, which are never the lowest together in HSE06": {"HSE06": -0.02, "HISS": 0.23, "TASK": -0.28}, "0/−1, which are never the lowest together in HSE06": {"HSE06": 1.43, "HISS": 1.68, "TASK": 1.33, "r²SCAN": 1.05}, "0/−2": {"HSE06": 1.18, "HISS": 1.4, "TASK": 1.12, "r²SCAN": 0.86}, "−1/−2, which are never the lowest together in HSE06": {"HSE06": 0.93, "HISS": 1.11, "TASK": 0.91, "r²SCAN": 0.67}}}, "agreement_of_the_functionals": {"spread_of_the_binding_energy_at_mid-gap": "0.31 eV, or 7% of HSE06's binding energy", "all_give_the_reaction_with_the_elements_one_sign": true}, "bare_at_mid-gap_in_HSE06": [{"charge": "+1", "net_spin_moment_mu_B": 0, "atoms": [{"atom": "Ga84", "bonds_angstrom": {"As92": 2.464, "As74": 2.495, "As75": 2.507, "In99": 2.944}, "bond_angles_degrees": [81.7, 106.8, 107.2, 110.1, 115.7, 130.1], "iao_charge": 0.06, "iao_charge_in_the_clean_stack": 0.11}, {"atom": "Ga98", "bonds_angstrom": {"O110": 1.849, "O107": 1.861, "O113": 1.9, "As90": 2.331}, "bond_angles_degrees": [85.5, 101.9, 106.5, 107.9, 110.7, 133.2], "iao_charge": 0.85, "iao_charge_in_the_clean_stack": 0.67}, {"atom": "In81", "bonds_angstrom": {"As94": 2.577, "As78": 2.579, "As73": 2.59}, "bond_angles_degrees": [116.0, 117.4, 118.0], "iao_charge": 0.4, "iao_charge_in_the_clean_stack": 0.25}, {"atom": "In99", "bonds_angstrom": {"O105": 2.165, "O111": 2.237, "O137": 2.245, "Ga84": 2.944}, "bond_angles_degrees": [79.0, 82.0, 91.6, 104.1, 112.0, 162.1], "iao_charge": 0.78, "iao_charge_in_the_clean_stack": 0.95}, {"atom": "As96", "bonds_angstrom": {"Ga104": 2.439, "Ga88": 2.472, "In83": 2.617}, "bond_angles_degrees": [94.6, 98.1, 99.5], "iao_charge": -0.2, "iao_charge_in_the_clean_stack": -0.18}, {"atom": "O184", "bonds_angstrom": {"Al202": 1.709, "Al143": 1.786, "Al207": 1.833}, "bond_angles_degrees": [89.6, 127.3, 135.0], "iao_charge": -0.92, "iao_charge_in_the_clean_stack": -0.9}, {"atom": "In101", "bonds_angstrom": {"O108": 2.123, "O235": 2.199, "As95": 2.602, "As90": 2.748}, "bond_angles_degrees": [90.1, 106.1, 108.6, 109.5, 117.2, 123.4], "iao_charge": 0.89, "iao_charge_in_the_clean_stack": 0.93}, {"atom": "O113", "bonds_angstrom": {"Al180": 1.787, "Al210": 1.84, "Ga98": 1.9}, "bond_angles_degrees": [94.2, 126.4, 138.4], "iao_charge": -0.87, "iao_charge_in_the_clean_stack": -0.89}], "distances_across_the_defect_angstrom": {"Ga84–In99": 2.94, "Ga98–In99": 4.06, "Ga84–In81": 4.58, "In81–In99": 4.59, "Ga98–In81": 5.11, "Ga84–Ga98": 5.23}, "new_bonds_angstrom": {"Ga84–In99": 2.94, "Ga98–O113": 1.9, "In99–O137": 2.24, "Al143–O184": 1.79}, "broken_bonds_angstrom": {"As96–In99": 3.88, "In99–O184": 3.67, "In101–O113": 2.91, "O112–Al143": 3.05}, "largest_move_of_a_host_atom_angstrom": {"within 5 Å": 1.59, "beyond": 0.49}, "localised_orbitals": [{"eV": 1.21, "spin": "both", "filling": 0.0, "share_on_the_near_atoms": 0.51, "largest_shares": {"In99": 0.09, "As92": 0.03}}, {"eV": 1.44, "spin": "both", "filling": 0.0, "share_on_the_near_atoms": 0.46, "largest_shares": {"In81": 0.17, "Ga84": 0.07, "In99": 0.06, "As73": 0.04}}], "included_correction_for_periodic_images_eV": 0.04}], "passivated_in_HSE06": [{"charge": "+2", "net_spin_moment_mu_B": 0, "atoms": [{"atom": "F263", "bonds_angstrom": {"Ga84": 1.923}, "iao_charge": -0.53}, {"atom": "In101", "bonds_angstrom": {"O108": 2.129, "O235": 2.262, "As95": 2.624, "As90": 2.73}, "bond_angles_degrees": [91.1, 107.1, 108.0, 109.9, 117.9, 119.9], "iao_charge": 0.88, "iao_charge_in_the_clean_stack": 0.93}, {"atom": "O113", "bonds_angstrom": {"Al180": 1.775, "Al210": 1.877, "Ga98": 1.92}, "bond_angles_degrees": [91.9, 124.9, 142.6], "iao_charge": -0.87, "iao_charge_in_the_clean_stack": -0.89}], "new_bonds_angstrom": {"Ga84–F263": 1.92, "Ga98–O113": 1.92}, "broken_bonds_angstrom": {"In101–O113": 2.97}, "largest_move_of_a_host_atom_angstrom": {"within 5 Å": 1.14, "beyond": 0.45}, "included_correction_for_periodic_images_eV": 0.19}, {"charge": "+1", "net_spin_moment_mu_B": 1, "atoms": [{"atom": "F263", "bonds_angstrom": {"Ga84": 1.952}, "iao_charge": -0.52}, {"atom": "In99", "bonds_angstrom": {"O105": 2.128, "O111": 2.153, "O137": 2.177}, "bond_angles_degrees": [84.1, 85.6, 111.4], "iao_charge": 0.95, "iao_charge_in_the_clean_stack": 0.95}, {"atom": "As96", "bonds_angstrom": {"Ga104": 2.444, "Ga88": 2.472, "In83": 2.625}, "bond_angles_degrees": [95.2, 98.6, 99.1], "iao_charge": -0.2, "iao_charge_in_the_clean_stack": -0.18}, {"atom": "O184", "bonds_angstrom": {"Al202": 1.711, "Al143": 1.786, "Al207": 1.838}, "bond_angles_degrees": [89.0, 129.5, 133.2], "iao_charge": -0.92, "iao_charge_in_the_clean_stack": -0.9}, {"atom": "In101", "bonds_angstrom": {"O108": 2.127, "O235": 2.202, "As95": 2.604, "As90": 2.757}, "bond_angles_degrees": [90.6, 105.0, 109.6, 110.1, 117.1, 123.2], "iao_charge": 0.88, "iao_charge_in_the_clean_stack": 0.93}, {"atom": "O113", "bonds_angstrom": {"Al180": 1.788, "Al210": 1.849, "Ga98": 1.9}, "bond_angles_degrees": [93.9, 126.3, 139.4], "iao_charge": -0.87, "iao_charge_in_the_clean_stack": -0.89}, {"atom": "O112", "bonds_angstrom": {"Al180": 1.695, "Ga100": 1.769}, "bond_angles_degrees": [168.7], "iao_charge": -0.89, "iao_charge_in_the_clean_stack": -0.86}, {"atom": "Al143", "bonds_angstrom": {"O162": 1.725, "O105": 1.729, "O184": 1.786, "O238": 1.793}, "bond_angles_degrees": [86.6, 93.0, 105.2, 117.7, 123.8, 124.5], "iao_charge": 1.34, "iao_charge_in_the_clean_stack": 1.33}], "new_bonds_angstrom": {"Ga84–F263": 1.95, "Ga98–O113": 1.9, "In99–O137": 2.18, "Al143–O184": 1.79}, "broken_bonds_angstrom": {"As96–In99": 3.91, "In99–O184": 3.47, "In101–O113": 2.97, "O112–Al143": 3.1}, "largest_move_of_a_host_atom_angstrom": {"within 5 Å": 1.47, "beyond": 0.91}, "hirshfeld_spins": {"In99": 0.55}, "hyperfine_couplings_MHz": [{"atom": "In99", "isotope": "In-115", "isotropic": 9654.5, "principal_values": [9563.1, 9574.5, 9826.0]}, {"atom": "F263", "isotope": "F-19", "isotropic": 448.8, "principal_values": [371.2, 373.5, 601.7]}, {"atom": "O111", "isotope": "O-17", "isotropic": -71.0, "principal_values": [-90.7, -61.3, -60.9]}, {"atom": "O105", "isotope": "O-17", "isotropic": -42.3, "principal_values": [-61.1, -32.9, -32.8]}], "localised_orbitals": [{"eV": 0.65, "spin": "down", "filling": 0.0, "share_on_the_near_atoms": 0.77, "largest_shares": {"In99": 0.44, "F263": 0.1}}], "included_correction_for_periodic_images_eV": 0.02}, {"charge": "0", "net_spin_moment_mu_B": 0, "atoms": [{"atom": "F263", "bonds_angstrom": {"Ga84": 1.868, "In99": 2.33}, "bond_angles_degrees": [137.3], "iao_charge": -0.53}, {"atom": "In99", "bonds_angstrom": {"O111": 2.227, "O105": 2.253, "F263": 2.33, "As96": 2.964, "In81": 2.997}, "iao_charge": 0.82, "iao_charge_in_the_clean_stack": 0.95}, {"atom": "O184", "bonds_angstrom": {"Al202": 1.711, "Al143": 1.789, "Al207": 1.825}, "bond_angles_degrees": [90.2, 125.1, 134.5], "iao_charge": -0.92, "iao_charge_in_the_clean_stack": -0.9}, {"atom": "In101", "bonds_angstrom": {"O108": 2.121, "O235": 2.206, "As95": 2.606, "As90": 2.738}, "bond_angles_degrees": [90.7, 105.7, 107.9, 109.2, 117.1, 124.1], "iao_charge": 0.88, "iao_charge_in_the_clean_stack": 0.93}, {"atom": "O113", "bonds_angstrom": {"Al180": 1.787, "Al210": 1.861, "Ga98": 1.914}, "bond_angles_degrees": [92.4, 127.0, 140.3], "iao_charge": -0.87, "iao_charge_in_the_clean_stack": -0.89}, {"atom": "O112", "bonds_angstrom": {"Al180": 1.697, "Ga100": 1.78}, "bond_angles_degrees": [165.6], "iao_charge": -0.89, "iao_charge_in_the_clean_stack": -0.86}, {"atom": "Al143", "bonds_angstrom": {"O105": 1.737, "O162": 1.742, "O184": 1.789, "O238": 1.796}, "bond_angles_degrees": [85.5, 92.9, 108.6, 116.5, 121.1, 124.5], "iao_charge": 1.33, "iao_charge_in_the_clean_stack": 1.33}], "new_bonds_angstrom": {"In81–In99": 3.0, "Ga84–F263": 1.87, "Ga98–O113": 1.91, "In99–F263": 2.33, "Al143–O184": 1.79}, "broken_bonds_angstrom": {"In99–O184": 3.45, "In101–O113": 2.94, "O112–Al143": 3.02}, "largest_move_of_a_host_atom_angstrom": {"within 5 Å": 1.24, "beyond": 0.53}, "included_correction_for_periodic_images_eV": 0.0, "near_atoms_angstrom": {"F263": [0.0, 0.0, 0.0], "Ga84": [0.89, 1.03, -1.29], "In99": [-1.74, 0.29, 1.52], "In81": [-2.37, -1.77, -0.56], "As92": [2.16, 2.34, 0.31], "O105": [-0.96, 2.34, 2.04], "As74": [2.09, -0.62, -2.6], "As75": [-0.73, 2.44, -2.52], "O137": [1.09, 0.71, 3.4], "Ga100": [0.44, 3.56, 1.5], "O111": [-1.62, -0.61, 3.56], "As73": [-0.76, -3.3, -2.3], "Ga98": [1.05, -3.34, 2.13], "O110": [2.04, -2.04, 2.97], "O107": [-0.77, -3.21, 2.52], "In85": [3.6, -2.01, -0.96], "Al248": [2.25, -0.49, 3.72], "As96": [-3.85, 2.14, 0.58], "As90": [2.29, -3.97, 0.25], "Al143": [-1.57, 2.93, 3.56], "Al202": [-1.92, 0.24, 5.07], "O112": [0.9, 4.56, 2.9], "O184": [-2.49, 1.76, 4.55], "O238": [-0.21, 2.99, 4.73], "Al210": [2.02, -3.01, 4.66], "O113": [1.63, -4.47, 3.57], "O162": [-2.95, 3.97, 3.73], "In101": [4.07, -5.06, 2.03], "Al180": [1.7, 5.55, 4.02], "Al207": [-3.36, 3.14, 5.37], "O108": [5.49, -3.74, 2.89], "O235": [3.51, 5.28, 3.63], "As95": [5.24, 5.38, 0.1]}}, {"charge": "−1", "net_spin_moment_mu_B": 1, "atoms": [{"atom": "F263", "bonds_angstrom": {"Ga98": 1.871, "In99": 2.278}, "bond_angles_degrees": [131.6], "iao_charge": -0.52}, {"atom": "Ga84", "bonds_angstrom": {"As92": 2.47, "As74": 2.486, "As75": 2.487}, "bond_angles_degrees": [108.0, 110.5, 111.4], "iao_charge": 0.06, "iao_charge_in_the_clean_stack": 0.11}, {"atom": "As96", "bonds_angstrom": {"Ga104": 2.446, "Ga88": 2.478, "In83": 2.624}, "bond_angles_degrees": [96.3, 100.3, 101.1], "iao_charge": -0.21, "iao_charge_in_the_clean_stack": -0.18}, {"atom": "In99", "bonds_angstrom": {"O105": 2.21, "F263": 2.278, "O111": 2.283, "In81": 3.044}, "bond_angles_degrees": [78.1, 89.0, 97.5, 108.5, 114.6, 151.4], "iao_charge": 0.79, "iao_charge_in_the_clean_stack": 0.95}, {"atom": "O184", "bonds_angstrom": {"Al202": 1.707, "Al143": 1.795, "Al207": 1.822}, "bond_angles_degrees": [90.4, 124.9, 136.1], "iao_charge": -0.92, "iao_charge_in_the_clean_stack": -0.9}, {"atom": "O112", "bonds_angstrom": {"Al180": 1.71, "Ga100": 1.784}, "bond_angles_degrees": [155.2], "iao_charge": -0.88, "iao_charge_in_the_clean_stack": -0.86}, {"atom": "Al143", "bonds_angstrom": {"O105": 1.735, "O162": 1.741, "O184": 1.795, "O238": 1.802}, "bond_angles_degrees": [85.1, 91.9, 109.0, 116.5, 121.1, 124.7], "iao_charge": 1.34, "iao_charge_in_the_clean_stack": 1.33}], "new_bonds_angstrom": {"In81–In99": 3.04, "Ga98–F263": 1.87, "In99–F263": 2.28, "Al143–O184": 1.8}, "broken_bonds_angstrom": {"As96–In99": 3.25, "In99–O184": 3.63, "O112–Al143": 2.89}, "largest_move_of_a_host_atom_angstrom": {"within 5 Å": 1.2, "beyond": 0.96}, "hirshfeld_spins": {"Ga84": 0.3, "In81": 0.1, "In99": 0.08, "As75": 0.07}, "hyperfine_couplings_MHz": [{"atom": "Ga84", "isotope": "Ga-69", "isotropic": 1624.8, "principal_values": [1556.3, 1560.7, 1757.4]}, {"atom": "In81", "isotope": "In-115", "isotropic": 1339.0, "principal_values": [1312.9, 1322.3, 1381.9]}, {"atom": "In99", "isotope": "In-115", "isotropic": -608.0, "principal_values": [-638.3, -631.6, -554.0]}, {"atom": "As75", "isotope": "As-75", "isotropic": 170.9, "principal_values": [151.4, 156.3, 205.1]}], "localised_orbitals": [{"eV": 0.52, "spin": "up", "filling": 1.0, "share_on_the_near_atoms": 0.55, "largest_shares": {"Ga84": 0.24, "In81": 0.09, "In99": 0.07, "As75": 0.06}}, {"eV": 1.32, "spin": "down", "filling": 0.0, "share_on_the_near_atoms": 0.44, "largest_shares": {"Ga84": 0.18, "In81": 0.09, "In99": 0.06, "As75": 0.04}}], "included_correction_for_periodic_images_eV": 0.02}, {"charge": "−2", "net_spin_moment_mu_B": 0, "atoms": [{"atom": "F263", "bonds_angstrom": {"Ga98": 1.847, "In99": 2.294}, "bond_angles_degrees": [142.5], "iao_charge": -0.52}, {"atom": "As96", "bonds_angstrom": {"Ga104": 2.45, "Ga88": 2.479, "In83": 2.627}, "bond_angles_degrees": [96.7, 100.5, 102.2], "iao_charge": -0.21, "iao_charge_in_the_clean_stack": -0.18}, {"atom": "In99", "bonds_angstrom": {"O105": 2.232, "F263": 2.294, "Ga84": 2.715, "In81": 2.938}, "bond_angles_degrees": [73.1, 80.4, 91.8, 92.8, 117.7, 161.9], "iao_charge": 0.66, "iao_charge_in_the_clean_stack": 0.95}, {"atom": "O111", "bonds_angstrom": {"Al202": 1.72, "Al145": 1.733}, "bond_angles_degrees": [108.5], "iao_charge": -0.93, "iao_charge_in_the_clean_stack": -0.9}, {"atom": "O184", "bonds_angstrom": {"Al202": 1.708, "Al143": 1.792, "Al207": 1.812}, "bond_angles_degrees": [90.8, 124.2, 138.0], "iao_charge": -0.92, "iao_charge_in_the_clean_stack": -0.9}, {"atom": "O112", "bonds_angstrom": {"Al180": 1.704, "Ga100": 1.783}, "bond_angles_degrees": [154.3], "iao_charge": -0.89, "iao_charge_in_the_clean_stack": -0.86}, {"atom": "Al143", "bonds_angstrom": {"O105": 1.724, "O162": 1.745, "O184": 1.792, "O238": 1.811}, "bond_angles_degrees": [84.9, 91.4, 108.7, 120.6, 120.6, 123.8], "iao_charge": 1.35, "iao_charge_in_the_clean_stack": 1.33}], "new_bonds_angstrom": {"In81–In99": 2.94, "Ga84–In99": 2.72, "Ga98–F263": 1.85, "In99–F263": 2.29, "Al143–O184": 1.79}, "broken_bonds_angstrom": {"As96–In99": 3.19, "In99–O111": 2.78, "In99–O184": 3.98, "O112–Al143": 2.94}, "largest_move_of_a_host_atom_angstrom": {"within 5 Å": 1.49, "beyond": 1.0}, "localised_orbitals": [{"eV": 0.6, "spin": "both", "filling": 1.0, "share_on_the_near_atoms": 0.55, "largest_shares": {"Ga84": 0.16, "In81": 0.15, "In99": 0.11, "As94": 0.06}}], "included_correction_for_periodic_images_eV": 0.13}], "higher_forms_with_the_passivant": {"charge +2": {"HSE06": [{"net_spin_moment_mu_B": 0, "new_bonds_angstrom": {"In81–F263": 2.18, "Ga98–O113": 1.92, "In99–F263": 2.25}, "broken_bonds_angstrom": {"In101–O113": 2.88}}], "r²SCAN": [{"eV_higher": 0.07, "net_spin_moment_mu_B": 0, "new_bonds_angstrom": {"In81–F263": 2.19, "Ga98–O113": 1.93, "In99–F263": 2.23}, "broken_bonds_angstrom": {"In101–O113": 2.82}}, {"eV_higher": 0.66, "net_spin_moment_mu_B": 0, "new_bonds_angstrom": {"In81–F263": 2.35, "Ga98–F263": 1.96}}, {"eV_higher": 0.71, "net_spin_moment_mu_B": 0, "new_bonds_angstrom": {"Ga84–F263": 2.19, "Ga98–F263": 1.97}}]}, "charge +1": {"HSE06": [{"eV_higher": 0.09, "net_spin_moment_mu_B": 1, "new_bonds_angstrom": {"Ga84–F263": 1.9, "Ga98–O113": 1.91, "In99–F263": 2.35, "Al143–O184": 1.8}, "broken_bonds_angstrom": {"In99–O184": 3.22, "In101–O113": 2.92, "O112–Al143": 2.97}}], "r²SCAN": [{"eV_higher": 0.08, "net_spin_moment_mu_B": 1, "new_bonds_angstrom": {"Ga84–F263": 1.91, "Ga98–O113": 1.92, "In99–F263": 2.29, "Al143–O184": 1.8}, "broken_bonds_angstrom": {"In99–O184": 3.25, "In101–O113": 2.88, "O112–Al143": 2.92}}, {"eV_higher": 0.59, "net_spin_moment_mu_B": 1, "new_bonds_angstrom": {"Ga98–F263": 1.91, "In99–F263": 2.3, "Al143–O184": 1.81}, "broken_bonds_angstrom": {"In99–O184": 3.29, "O112–Al143": 2.79}}]}, "charge 0": {"HSE06": [{"eV_higher": 0.07, "net_spin_moment_mu_B": 0, "new_bonds_angstrom": {"In81–F263": 2.09, "Ga84–In99": 2.79, "Ga98–O113": 1.9, "In99–O137": 2.34, "In99–F263": 2.24, "Al143–O184": 1.79}, "broken_bonds_angstrom": {"As96–In99": 3.85, "In99–O184": 3.71, "In101–O113": 2.91, "O112–Al143": 3.03}}], "r²SCAN": [{"eV_higher": 0.15, "net_spin_moment_mu_B": 0, "new_bonds_angstrom": {"Ga84–F263": 1.94, "Ga98–In99": 2.72, "In99–O137": 2.19, "Al143–O184": 1.79}, "broken_bonds_angstrom": {"As96–In99": 4.28, "In99–O184": 3.68, "O112–Al143": 2.95}}, {"eV_higher": 0.19, "net_spin_moment_mu_B": 0, "new_bonds_angstrom": {"In81–F263": 2.24, "Ga84–F263": 1.94, "Ga98–O113": 1.92, "In99–O137": 2.34, "Al143–O184": 1.79}, "broken_bonds_angstrom": {"As96–In99": 3.96, "In99–O184": 3.73, "In101–O113": 2.88, "O112–Al143": 3.18}}, {"eV_higher": 0.35, "net_spin_moment_mu_B": 0, "new_bonds_angstrom": {"In81–In99": 3.05, "Ga98–F263": 1.89, "In99–F263": 2.3, "Al143–O184": 1.8}, "broken_bonds_angstrom": {"As96–In99": 3.2, "In99–O184": 3.49, "O112–Al143": 2.88}}, {"eV_higher": 0.4, "net_spin_moment_mu_B": 0, "new_bonds_angstrom": {"Ga84–In99": 2.81, "In97–O112": 2.3, "Ga98–F263": 1.92, "In99–O137": 2.27, "Al143–O184": 1.79}, "broken_bonds_angstrom": {"As94–In97": 3.31, "As96–In99": 3.83, "In99–O184": 3.65, "O112–Al143": 2.88}}]}}, "run_times": ["r²SCAN relaxation in our DFT code, 129 runs (261 to 263 atoms): 170 to 4,841 s each on 16 vCPUs (AMD EPYC, AMD EPYC 9755, AMD EPYC 9R45, Intel Xeon, Intel Xeon 6975P-C, Intel Xeon Platinum 8488C).", "search of the defect's forms with the learned potential PET-MAD, 6 runs (261 to 263 atoms): 252 to 752 s each on 16 vCPUs (AMD EPYC, Intel Xeon).", "r²SCAN single point with a search for lower states in our DFT code, 10 runs (262 to 263 atoms): 114 to 438 s each on 32 vCPUs (AMD EPYC, AMD EPYC 9755, Intel Xeon).", "r²SCAN rough single points on the proposed forms in our DFT code, 16 runs (261 to 263 atoms): 80 to 401 s each on 16 vCPUs (AMD EPYC, AMD EPYC 9755, Intel Xeon, Intel Xeon 6975P-C).", "relaxations with a learned potential, and not DFT, 29 runs (261 to 263 atoms): 6 to 20 s each on one shared H100.", "r²SCAN single point with a search for lower states in our DFT code, 10 runs (261 atoms): 15 to 19 s each on one H100.", "HSE06 relaxation in our DFT code, 24 runs (261 to 263 atoms): 271 to 1,365 s each on 32 vCPUs (AMD EPYC, AMD EPYC 9755, Intel Xeon).", "HSE06 single point with a search for lower states in our DFT code (262 atoms): 55 s on one H200.", "HSE06 single point with a search for lower states in our DFT code, 16 runs (261 to 263 atoms): 55 to 77 s each on one H100.", "r²SCAN relaxation in our DFT code, 6 runs (261 to 262 atoms): 15 to 24 s each on one H100.", "HSE06 relaxation in our DFT code, 4 runs (261 to 263 atoms): 31 to 82 s each on one H100.", "HISS single point with a search for lower states in our DFT code, 13 runs (261 to 262 atoms): 69 to 81 s each on one H100.", "TASK single point with a search for lower states in our DFT code, 7 runs (261 to 262 atoms): 16 to 23 s each on one H100.", "TASK single point with a search for lower states in our DFT code, 6 runs (261 to 262 atoms): 143 to 278 s each on 32 vCPUs (AMD EPYC).", "HSE06 single point with a search for lower states in our DFT code, 2 runs (263 atoms): 1,839 to 1,918 s each on 60 vCPUs (Intel Xeon)."]}